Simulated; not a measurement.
{"formula": "Cr2TiS4", "space_group": "C2/m", "property": "Bader charges", "method": {"name": "r²SCAN, with Bader's analysis of the density", "program": "our DFT code", "known_error": "In our tests on over 100 crystals, our DFT code's and VASP's mean charges of an element differed by 0.01 e in the median, and by about 0.3 e at most, in perchlorates, where our DFT code's match a calculation with all the electrons."}, "notes": ["Sites are numbered by element in the order of the structure's list, and are given only where an element's atoms differ by 0.05 e or more.", "A Bader charge is not an oxidation state: in a salt it's usually smaller, and in an alloy it also counts how the atoms share the space.", "Our own script averages the atoms' charges, and gives any maximum of the density on a bond between two like atoms of a non-metal or metalloid to those atoms.", "Electrons between the atoms, as in an electride, count as an atom's unless the density has a maximum there.", "The remaining notes are on the crystal's structure and ground state.", "r²SCAN can give a metal moments that are too large, or that the real one lacks, and can choose the wrong order."], "caution": "The crystal's structure or ground state is in some doubt; see the notes after the results.", "structure": {"cell": {"a": 13.012, "b": 3.469, "c": 6.141, "beta": 117.68}, "sites": [["Cr", "4i", 0.2639, 0, 0.2781], ["Ti", "2a", 0, 0, 0], ["S", "4i", 0.1292, 0, 0.4477], ["S", "4i", 0.3649, 0, 0.0245]], "relaxed_in": "r²SCAN", "starting_structure": "a calculated one from the Materials Project"}, "values": {"mean_charges_e": {"Cr": 1.35, "Ti": 1.6, "S": -1.07}, "charges_of_unlike_sites_e": {"S1": -1.0, "S2": -1.14}, "mean_basin_volumes_Å3": {"Cr": 9.9, "Ti": 10.3, "S": 23.2}}, "ground_state": {"method": "r²SCAN", "program": "our DFT code", "energy_above_hull_meV_per_atom": 10, "magnetic_order": "ferromagnetic", "kind_of_order_is_decided_in_this_method": false}, "notes_on_the_results": {"notes": ["The remaining notes are on the crystal's structure and ground state.", "The magnetic order is undecided, since the lowest states are too close to rank with confidence.", "The gap depends on the order: in r²SCAN and on the same k-points, another state, with opposed spins and no net moment, has a gap of 0.24 eV.", "A non-collinear magnetic order, of which none was calculated, is likely to be lower.", "The ground state's bands, in r²SCAN, touch or overlap only slightly, and that functional can close a real gap."]}, "run_times": {"this_property": ["Our DFT code, r²SCAN single point with Bader charges (7 atoms, 768 k-points, spin-polarised): 28 s on 16 vCPUs (AMD EPYC)."]}}